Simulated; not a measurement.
{"formula": "Pb2Ge(SeO3)4", "space_group": "P2_1/c", "property": "band gap", "method": {"name": "HSE06, without phonons or spin–orbit coupling, but for the values that name the coupling", "program": "dft", "known_error": "In our tests on 56 compounds of Tl, Pb or Bi, HSE06 without spin–orbit coupling missed the measured gap by 0.5 eV on average, and was usually too wide."}, "notes": ["The change that spin–orbit coupling makes to the gap is from HSE06 made self-consistent with it.", "HSE06's band edges weren't searched for again with the coupling, so its gap with that may really be narrower.", "In our tests on 16 gaps under 4 eV, HSE06 with the coupling was 0.2 eV narrower than measured on average, and it can be 1 eV narrower in an ionic crystal.", "Coordinates of k are in the reciprocal axes of the conventional cell."], "caution": "The crystal's structure or ground state is in some doubt; see the notes after the results.", "values": {"band_gap_eV": 4.69, "gap_type": "indirect", "valence_top_at": "zone-boundary point k = (0.5, 0.5, 0)", "conduction_bottom_at": "Γ", "least_direct_gap_eV": 4.85, "least_direct_gap_at": "Γ", "band_gap_with_spin_orbit_eV": 4.42, "least_direct_gap_with_spin_orbit_eV": 4.57}, "measured": ["Measured on Pb2Ge(SeO3)4 (monoclinic): band gap 4.1 eV."], "structure": {"cell": {"a": 9.014, "b": 6.69, "c": 9.313, "beta": 96.36}, "sites": [["Pb", "4e", 0.4618, 0.2372, 0.0966], ["Ge", "2a", 0, 0, 0], ["Se", "4e", 0.1586, 0.1888, 0.2949], ["Se", "4e", 0.2389, 0.6894, 0.1317], ["O", "4e", 0.0338, 0.1176, 0.8236], ["O", "4e", 0.127, 0.1921, 0.1069], ["O", "4e", 0.1685, 0.6669, 0.4841], ["O", "4e", 0.3229, 0.1916, 0.813], ["O", "4e", 0.3475, 0.6373, 0.7246], ["O", "4e", 0.3711, 0.5624, 0.0487]], "relaxed_in": "r²SCAN", "starting_structure": "a calculated one from the Materials Project"}, "ground_state": {"method": "r²SCAN", "program": "dft", "energy_above_hull_meV_per_atom": 0, "band_gap_eV": 3.84, "band_gap_with_spin_orbit_eV": 3.6, "magnetic_order": "none"}, "notes_on_the_results": {"notes": ["The remaining notes are on the crystal's structure and ground state.", "The ground state's band edges weren't searched for again with spin–orbit coupling, so its gap with that may be too wide."]}, "run_times": {"this_property": ["HSE06 single point with band energies (38 atoms, 12 k-points, bands at 6 k-points): 41 s on 16 vCPUs (AMD EPYC).", "HSE06 single point (38 atoms, 8 k-points): 28 s on 16 vCPUs (AMD EPYC).", "HSE06+SOC single point (38 atoms, 8 k-points): 94 s on 32 vCPUs (AMD EPYC).", "Together these used 69 vCPU-minutes."]}}